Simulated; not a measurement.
{"formula": "BaAuSn2", "space_group": "Cmcm", "property": "Mössbauer parameters", "of": {"nucleus": "119Sn"}, "method": {"name": "r²SCAN", "program": "dft", "known_error": "In our tests its isomer shifts missed 27 measured ones by 0.12 mm/s on average, and its splittings were typically a quarter off, and too large for tin(II)."}, "notes": ["The parameters are for atoms at rest. Velocities are for the γ ray of 23.87 keV. The splitting has the sign of eQVzz, for the excited level's tabulated quadrupole moment Q of −132 mb (Stone, IAEA, INDC(NDS)-0833, 2021).", "The isomer shift is against CaSnO₃ or SnO₂, from the density at the nucleus by a straight line that is fitted to the measured shifts of 27 sites. How well it ranks similar crystals hasn't been tested.", "Spin–orbit coupling is left out, which can move the gradients at and beside Au and Sn. In our tests it moved some heavy elements' by next to nothing, and Bi's in Bi₂Se₃ by over half."], "structure": {"cell": {"a": 4.514, "b": 13.249, "c": 7.777}, "sites": [["Ba", "4c", 0, 0.0621, 0.25], ["Au", "4c", 0, 0.7881, 0.25], ["Sn", "8f", 0, 0.3427, 0.0511]], "relaxed_in": "r²SCAN", "starting_structure": "a calculated one from the Alexandria database"}, "values": {"sites": {"Sn": {"isomer_shift_mm_per_s": 2.27, "quadrupole_splitting_mm_per_s": -0.59, "Vzz_1e21_V_per_m2": 7.16, "asymmetry": 0.1, "Vzz_axis": "at 88° to its shortest bond (to Au)"}}}, "ground_state": {"method": "r²SCAN", "program": "dft", "energy_above_hull_meV_per_atom": 85, "magnetic_order": "none"}, "notes_on_the_results": {"notes": ["By Löwdin's projections, Sn's valence shell holds 1.52 s and 2.77 p electrons, of which the p orbital along the axis of Vzz holds 0.87 electrons, and the two across it 0.95 each on average. These counts move charge from anions to cations, so they compare only between sites with like neighbours, and to about 0.03 electron. In our tests an imbalance of under 0.2 electron followed the gradient poorly. In a few test crystals an s electron was worth about +3.6 mm/s of shift, and a p electron −0.4.", "The remaining notes are on the crystal's structure and ground state.", "The crystal lies 85 meV per atom above another structure of this formula, one built by analogy with a form of BaCuSn₂, in space group Cmcm too but with its atoms arranged differently."]}, "run_times": {"this_property": ["r²SCAN single point with electric field gradients, 2 runs (8 atoms): 24 s (864 k-points) and 36 s (1,800 k-points) on 16 vCPUs (Intel Xeon).", "r²SCAN single point (8 atoms, 384 k-points): 54 s on 4 vCPUs (Intel Xeon).", "Together these used 20 vCPU-minutes."]}}